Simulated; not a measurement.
{"formula": "Ag3Zn2Al3", "space_group": "P-1", "property": "orbital make-up of the electronic states", "method": {"name": "r²SCAN, with Löwdin's projections of the states", "program": "our DFT code", "known_error": "In our tests on 61 crystals, our DFT code and VASP agreed within 0.05 eV on a centre and 1 point on a share nine times in ten, but another choice of orbitals often changes a share by 10 to 60% of itself, and typically moves a centre by 0.1 eV, or by 0.3 for an early metal's d and 0.7 for a metal's p."}, "notes": ["Our DFT code projects the states on free atoms' orbitals, made orthogonal by Löwdin's method, and our own script averages over energy, so counts and shares are approximate.", "A shell's centre is the mean energy of the middle 80% of its filled states, over all its element's atoms, and its marks are the means around their 10% and 90% points. Its count includes its share of the bonds, so a formally empty shell has one too.", "In our tests against measurement (in arXiv:1505.05245 and arXiv:2007.11150), r²SCAN put the d states of Zn and Cd 1.6 to 3.2 eV too high.", "Energies are from the Fermi level, and states are counted down to −12 eV, or −17 for Zn 3d and Al 3p. A shell may have gaps between its marks, so its centre is a mean and needn't be a level. Weight in a distant band can pull a mark far out, and the centre too.", "Densities of states are of both spins, and are converged to about 5%, except beside narrow peaks and in dips. Those at the Fermi level are averaged over about 0.1 eV, so beside a steep edge they take in its tail.", "The remaining notes are on the crystal's structure and ground state.", "The crystal's structure is within 0.1 Å of space group C2/m."], "caution": "Some of these results are doubtful; see the notes after them.", "structure": {"cell": {"a": 4.78, "b": 4.961, "c": 6.397, "alpha": 103.9, "beta": 103.48, "gamma": 112.06}, "sites": [["Ag", "1a", 0, 0, 0], ["Ag", "2i", 0.1305, 0.6297, 0.2613], ["Zn", "2i", 0.2512, 0.2514, 0.5028], ["Al", "1e", 0.5, 0.5, 0], ["Al", "2i", 0.3745, 0.8752, 0.7486]], "relaxed_in": "r²SCAN", "starting_structure": "a calculated one from the Alexandria database"}, "values": {"filled_shells": {"Ag 4d": {"electrons_per_atom": 9.8, "centre_eV": -5.82, "lower_mark_eV": -7.0, "upper_mark_eV": -4.5}, "Zn 3d": {"electrons_per_atom": 10.0, "centre_eV": -7.97, "lower_mark_eV": -8.3, "upper_mark_eV": -7.3}, "Al 3p": {"electrons_per_atom": 2.7, "centre_eV": -4.11, "lower_mark_eV": -8.2, "upper_mark_eV": -0.8}}, "states_at_the_fermi_level_per_eV_per_atom": 0.25, "mean_states_per_eV_per_atom_in_ranges_from_the_fermi_level": {"−1.5 to 0 eV": 0.3, "−0.3 to 0 eV": 0.26, "0 to 0.3 eV": 0.27, "0 to 1.5 eV": 0.29}, "shares_at_the_fermi_level_percent": {"Al 3p": 40, "Ag 4d": 8, "Zn 3d": 1, "the rest": 51}, "states_at_the_fermi_level_per_eV_per_atom_of_its_element": {"Ag 4d": 0.054, "Zn 3d": 0.009, "Al 3p": 0.27}}, "ground_state": {"method": "r²SCAN", "program": "our DFT code", "energy_above_hull_meV_per_atom": 51, "magnetic_order": "none"}, "notes_on_the_results": {"notes": ["Within 1.5 eV of the Fermi level the density of states, per eV and atom and averaged over about 0.1 eV, is highest (0.34) at −0.50 eV. Within 1.5 eV of the Fermi level it is lowest (0.25) at −0.10 eV.", "The rest of the states lies in shells that aren't named, such as most elements' outer s, or in no orbital, as between the atoms. At the Fermi level it is so large that the named shells are a poor description. Most metals' empty p shells aren't projected on, so their neighbours' counts and shares take in part of that weight."]}, "run_times": {"this_property": ["Our DFT code, r²SCAN single point with density of states (8 atoms, 432 k-points, 2,880-point k-mesh for the density of states): 47 s on 16 vCPUs (AMD EPYC)."]}}